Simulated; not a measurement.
{"formula": "AgAuZn14", "space_group": "Amm2", "property": "Bader charges", "method": {"name": "r²SCAN, with Bader's analysis of the density", "program": "our DFT code", "known_error": "In our tests on over 100 crystals, our DFT code's and VASP's mean charges of an element differed by 0.01 e in the median, and by about 0.3 e at most, in perchlorates, where our DFT code's match a calculation with all the electrons."}, "notes": ["Sites are numbered by element in the order of the structure's list, and are given only where an element's atoms differ by 0.05 e or more.", "A Bader charge is not an oxidation state: in a salt it's usually smaller, and in an alloy it also counts how the atoms share the space.", "Our own script averages the atoms' charges, and gives any maximum of the density on a bond between two like atoms of a non-metal or metalloid to those atoms.", "Electrons between the atoms, as in an electride, count as an atom's unless the density has a maximum there.", "The values leave out spin–orbit coupling."], "values": {"mean_charges_e": {"Ag": -0.23, "Au": -0.8, "Zn": 0.07}, "charges_of_unlike_sites_e": {"Zn1": 0.02, "Zn2": -0.01, "Zn3": 0.08, "Zn4": 0.01, "Zn5": 0.22, "Zn6": -0.02, "Zn7": 0.11}, "mean_basin_volumes_Å3": {"Ag": 16.9, "Au": 20.2, "Zn": 14.0}}, "structure": {"cell": {"a": 8.683, "b": 5.616, "c": 9.548}, "sites": [["Ag", "2a", 0, 0, 0], ["Au", "2a", 0, 0, 0.497], ["Zn", "2b", 0.5, 0, 0.1678], ["Zn", "2b", 0.5, 0, 0.6666], ["Zn", "4c", 0.2541, 0, 0.3315], ["Zn", "4c", 0.2577, 0, 0.8329], ["Zn", "4d", 0, 0.2449, 0.7504], ["Zn", "4e", 0.5, 0.2487, 0.4192], ["Zn", "8f", 0.255, 0.2495, 0.5856]], "relaxed_in": "r²SCAN", "starting_structure": "a calculated one from the Alexandria database"}, "ground_state": {"method": "r²SCAN", "program": "our DFT code", "energy_above_hull_meV_per_atom": 34, "magnetic_order": "none"}, "run_times": {"this_property": ["Our DFT code, r²SCAN single point with Bader charges (16 atoms, 1,008 k-points): 65 s on 16 vCPUs (Intel Xeon)."]}}